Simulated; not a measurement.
{"formula": "CaMgSn2Se4", "space_group": "P2/m", "property": "Bader charges", "method": {"name": "r²SCAN+rVV10, with Bader's analysis of the density", "program": "our DFT code", "known_error": "In our tests on over 100 crystals, our DFT code's and VASP's mean charges of an element differed by 0.01 e in the median, and by about 0.3 e at most, in perchlorates, where our DFT code's match a calculation with all the electrons."}, "notes": ["A Bader charge is not an oxidation state: in a salt it's usually smaller, and in an alloy it also counts how the atoms share the space.", "Our own script averages the atoms' charges, and gives any maximum of the density on a bond between two like atoms of a non-metal or metalloid to those atoms.", "The values leave out spin–orbit coupling."], "caution": "The crystal's structure or ground state is in some doubt; see the notes after the results.", "structure": {"cell": {"a": 7.178, "b": 4.136, "c": 7.248, "beta": 109.24}, "sites": [["Ca", "1a", 0, 0, 0], ["Mg", "1e", 0.5, 0.5, 0], ["Sn", "1f", 0, 0.5, 0.5], ["Sn", "1g", 0.5, 0, 0.5], ["Se", "2m", 0.2669, 0, 0.7709], ["Se", "2n", 0.2547, 0.5, 0.2354]], "relaxed_in": "r²SCAN+rVV10", "starting_structure": "a calculated one from the Alexandria database"}, "values": {"mean_charges_e": {"Ca": 1.47, "Mg": 1.67, "Sn": 0.97, "Se": -1.27}, "mean_basin_volumes_Å3": {"Ca": 13.6, "Mg": 6.8, "Sn": 23.3, "Se": 34.0}}, "ground_state": {"method": "r²SCAN+rVV10", "program": "our DFT code", "energy_above_hull_meV_per_atom": 94, "magnetic_order": "none"}, "notes_on_the_results": {"notes": ["The remaining notes are on the crystal's structure and ground state.", "At its size, the gap in r²SCAN+rVV10 is typically 20 to 40% too narrow, by our tests, and can be under half the real one."]}, "run_times": {"this_property": ["Our DFT code, r²SCAN+rVV10 single point with Bader charges (8 atoms, 200 k-points): 25 s on 4 vCPUs (AMD EPYC)."]}}